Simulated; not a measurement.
{"material": "amorphous Si₀.₆Mg₀.₄O₁.₆ on Si", "family": "amorphous insulators on silicon, germanium and other cubic channels", "design": {"channel": "Si", "host": "Si", "guest": "Mg", "share": 0.4, "nitrogen": 0}, "what": "one periodic stack of amorphous Si₀.₆Mg₀.₄O₁.₆ and Si(001), with two interfaces", "formula": "Mg20O96Si118", "method": "A stack is periodic, with two abrupt interfaces on Si(001), and has no native oxide, interlayer, hydrogen or fixed charge. The insulator has just enough extra anions to take the electrons of the faces' cut bonds. The insulator was melted and quenched between the faces by the learned potential PET-MAD, with every mass set to 25 u, under restraints that keep the channel whole, its back bonds free of anions, the anions apart and the film unpolarised. Then r²SCAN relaxed it for up to about eight steps at one k-point, with the channel's inner planes held, and lined up the two sides by the potentials at their atoms. The insulator's edges are medians over 6 cells of the glass alone, which PET-MAD quenched and r²SCAN relaxed. They are from PBE0 with 1/ε∞ of exact exchange, in one snapshot of PET-MAD's zero-point and 300 K vibrations. The channel's edges are HSE06's at r²SCAN's lattice, with the valence edge raised as spin–orbit coupling raises r²SCAN's. The code is our DFT code, but for the channel's lattice and spin–orbit shift and the glass's ε∞, which are VASP's.", "check_against_measurements": {"summary": "This method failed its check, against internal photoemission from one group on 12 channels and photoemission from seven groups on silicon. Between channels, a change in the insulator's conduction edge over the channel's valence edge was 0.68 eV off (root mean square), where 0.5 was allowed and predicting no change gives 0.70. A change of insulator was 0.69 eV off for electrons, against 0.64, and 0.87 for holes, against 0.92. Without silica, both were about twice as far off as predicting no change. Against internal photoemission, the conduction edges of insulators other than silica lay 0.5 eV too low on silicon, on average, and 0.5 eV too high on germanium. Barriers for holes were 0.7 eV too high on average, and Al₂O₃'s and HfO₂'s on silicon 0.9 to 2.3 eV too high. Nine of the alloy channels weren't compared, SiGe among them. The channel's gap, which the barrier for electrons subtracts, is unchecked, as are the density, the permittivity and the bonds.", "properties": {}}, "caveats": ["The potential feels no long-range field, and it sets where the ions near the interface end up, and so the interface's dipole. Melting eight pairs again in r²SCAN moved their mean barriers by up to 0.7 eV, and the standard errors leave that out.", "A stack has a gap if r²SCAN gives it over 0.3 eV at its one k-point. The others are averaged in, and the mean is unsound if they are the majority.", "By our own rule, a cell is partly crystallised if its cations' strongest Bragg peak is over half a perfect crystal's. Glassy ones have 0.15 to 0.4 of it, and some lie between.", "The hybrid's gaps of these glasses can miss those of real films by about 2 eV either way. Silica's is 9.9 eV against a measured 8.9 (Afanas'ev and Stesmans, 2000)."], "against_photoemission": "This very pair wasn't compared. In the check's Si₀.₆Hf₀.₄O₂ on Si, the insulator's conduction edge over the channel's valence edge is 0.28 eV above one group's measured value, and the barrier for holes is 1.22 eV above one group's measured value. In the check's SiO₂ on Si, the insulator's conduction edge over the channel's valence edge is 0.11 eV below the median of 3 series of measurements (whose values span 0.2 eV), and the barrier for holes is 1.13 eV above the median of 5 series of measurements (whose values span 0.5 eV). This design may miss by another amount.", "this_stack": {"electron_barrier_ev": 2.293, "hole_barrier_ev": 4.594, "r2scan_gap_at_one_k_point_ev": 1.313}, "mean_of_all_stacks": {"electron_barrier_ev": 2.216, "hole_barrier_ev": 4.671, "percent_with_a_gap": 100.0}, "partly_crystallised": false, "strongest_bragg_peak_of_the_cations": 0.177, "mean_atom_of_the_channel_faces": {"bonds_to_insulator_anions": 2.0, "bonds_to_insulator_cations": 0.0, "bonds_along_the_face": 0.0, "share_with_under_four_bonds": 0.0}, "largest_force_left_ev_angstrom": 0.094, "quench_ps": 13.8, "structure_from_learned_potential": {"lattice_angstrom": [[10.88, 0.0, 0.0], [0.0, 10.88, 0.0], [0.0, 0.0, 32.265]], "sites_fractional": [["Si", 0.0349, 0.0133, 0.4254], ["Si", 0.2292, 0.2346, 0.4214], ["Si", 0.024, 0.5194, 0.4242], ["Si", 0.2405, 0.7137, 0.4183], ["Si", 0.5301, 0.0436, 0.4256], ["Si", 0.7393, 0.2499, 0.4223], ["Si", 0.5163, 0.5256, 0.4172], ["Si", 0.7248, 0.735, 0.4141], ["Si", 0.1203, 0.3736, 0.3801], ["Si", 0.3778, 0.1304, 0.3813], ["Si", 0.135, 0.8721, 0.3817], ["Si", 0.3731, 0.6171, 0.3732], ["Si", 0.6244, 0.3761, 0.379], ["Si", 0.8805, 0.1237, 0.3848], ["Si", 0.6194, 0.8889, 0.3803], ["Si", 0.8796, 0.6243, 0.3803], ["Si", 0.9961, 0.2486, 0.3384], ["Si", 0.256, 0.0001, 0.3386], ["Si", 0.0033, 0.7523, 0.3385], ["Si", 0.2444, 0.4923, 0.3355], ["Si", 0.4989, 0.2518, 0.3373], ["Si", 0.7539, 0.0041, 0.3388], ["Si", 0.4995, 0.7562, 0.337], ["Si", 0.7531, 0.5006, 0.3375], ["Si", 0.125, 0.125, 0.295], ["Si", 0.375, 0.375, 0.295], ["Si", 0.125, 0.625, 0.295], ["Si", 0.375, 0.875, 0.295], ["Si", 0.625, 0.125, 0.295], ["Si", 0.875, 0.375, 0.295], ["Si", 0.625, 0.625, 0.295], ["Si", 0.875, 0.875, 0.295], ["Si", 0.0, 0.0, 0.2529], ["Si", 0.25, 0.25, 0.2529], ["Si", 0.0, 0.5, 0.2529], ["Si", 0.25, 0.75, 0.2529], ["Si", 0.5, 0.0, 0.2529], ["Si", 0.75, 0.25, 0.2529], ["Si", 0.5, 0.5, 0.2529], ["Si", 0.75, 0.75, 0.2529], ["Si", 0.125, 0.375, 0.2107], ["Si", 0.375, 0.125, 0.2107], ["Si", 0.125, 0.875, 0.2107], ["Si", 0.375, 0.625, 0.2107], ["Si", 0.625, 0.375, 0.2107], ["Si", 0.875, 0.125, 0.2107], ["Si", 0.625, 0.875, 0.2107], ["Si", 0.875, 0.625, 0.2107], ["Si", 0.0, 0.25, 0.1686], ["Si", 0.25, 0.0, 0.1686], ["Si", 0.0, 0.75, 0.1686], ["Si", 0.25, 0.5, 0.1686], ["Si", 0.5, 0.25, 0.1686], ["Si", 0.75, 0.0, 0.1686], ["Si", 0.5, 0.75, 0.1686], ["Si", 0.75, 0.5, 0.1686], ["Si", 0.125, 0.125, 0.1264], ["Si", 0.375, 0.375, 0.1264], ["Si", 0.125, 0.625, 0.1264], ["Si", 0.375, 0.875, 0.1264], ["Si", 0.625, 0.125, 0.1264], ["Si", 0.875, 0.375, 0.1264], ["Si", 0.625, 0.625, 0.1264], ["Si", 0.875, 0.875, 0.1264], ["Si", 0.9994, 0.9971, 0.0839], ["Si", 0.2541, 0.2495, 0.0818], ["Si", 0.9966, 0.4996, 0.084], ["Si", 0.25, 0.7557, 0.0836], ["Si", 0.4947, 0.0036, 0.082], ["Si", 0.7488, 0.2527, 0.0828], ["Si", 0.501, 0.4963, 0.0823], ["Si", 0.756, 0.7471, 0.083], ["Si", 0.1233, 0.3778, 0.043], ["Si", 0.3743, 0.1269, 0.0334], ["Si", 0.1255, 0.8795, 0.0389], ["Si", 0.3743, 0.6277, 0.0428], ["Si", 0.6249, 0.3707, 0.0359], ["Si", 0.8749, 0.1234, 0.043], ["Si", 0.6331, 0.8815, 0.044], ["Si", 0.8756, 0.6166, 0.037], ["Si", 0.0045, 0.2434, 0.002], ["Si", 0.21, 0.0348, 0.9924], ["Si", 0.0266, 0.7246, 0.9994], ["Si", 0.2312, 0.5192, 0.0013], ["Si", 0.5295, 0.2248, 0.9901], ["Si", 0.7365, 0.0188, 0.9985], ["Si", 0.5288, 0.7352, 0.0064], ["Si", 0.7257, 0.5163, 0.9906], ["O", 0.8887, 0.3433, 0.8056], ["O", 0.8278, 0.656, 0.6984], ["O", 0.7139, 0.3994, 0.6406], ["Si", 0.8518, 0.4306, 0.4948], ["O", 0.7494, 0.1239, 0.7968], ["Mg", 0.7006, 0.5802, 0.6177], ["O", 0.5808, 0.3963, 0.7203], ["Si", 0.0301, 0.8673, 0.5123], ["O", 0.2513, 0.9461, 0.6211], ["O", 0.0354, 0.5979, 0.659], ["Si", 0.2283, 0.1742, 0.7221], ["O", 0.4595, 0.513, 0.4651], ["Si", 0.1478, 0.041, 0.6361], ["O", 0.7709, 0.7835, 0.4592], ["O", 0.0227, 0.3276, 0.8858], ["O", 0.3526, 0.6997, 0.5869], ["O", 0.2996, 0.693, 0.8418], ["Mg", 0.3333, 0.1504, 0.5726], ["O", 0.5026, 0.2794, 0.944], ["O", 0.1684, 0.1185, 0.8753], ["O", 0.1378, 0.5365, 0.792], ["O", 0.1006, 0.6103, 0.8826], ["O", 0.7951, 0.9555, 0.9565], ["O", 0.4849, 0.8058, 0.9636], ["Si", 0.9, 0.8871, 0.9297], ["Si", 0.4543, 0.7383, 0.9209], ["Mg", 0.0419, 0.3668, 0.7721], ["Mg", 0.4221, 0.0012, 0.6501], ["Si", 0.1553, 0.3053, 0.6041], ["Mg", 0.0734, 0.3831, 0.6798], ["O", 0.6301, 0.6325, 0.9909], ["Si", 0.6737, 0.8951, 0.5653], ["Si", 0.4941, 0.6961, 0.571], ["Si", 0.5315, 0.3728, 0.8275], ["O", 0.7837, 0.9378, 0.5963], ["Si", 0.6863, 0.9888, 0.7937], ["O", 0.1318, 0.1244, 0.4343], ["Si", 0.9311, 0.9173, 0.5973], ["Mg", 0.3631, 0.9452, 0.7602], ["O", 0.4202, 0.9186, 0.7048], ["O", 0.8666, 0.3669, 0.538], ["O", 0.8473, 0.8192, 0.8888], ["O", 0.5034, 0.8176, 0.8812], ["O", 0.9157, 0.3068, 0.9693], ["O", 0.9786, 0.9493, 0.5503], ["O", 0.129, 0.6243, 0.4384], ["Si", 0.2338, 0.8233, 0.8253], ["O", 0.3312, 0.7277, 0.4588], ["O", 0.1787, 0.088, 0.6825], ["O", 0.9526, 0.7335, 0.5077], ["Mg", 0.9735, 0.718, 0.8619], ["Si", 0.1494, 0.9909, 0.9029], ["O", 0.7097, 0.6039, 0.8598], ["Mg", 0.7085, 0.7946, 0.8499], ["Si", 0.4815, 0.052, 0.5193], ["Mg", 0.109, 0.6218, 0.5137], ["O", 0.1083, 0.1441, 0.984], ["O", 0.3972, 0.1723, 0.6276], ["O", 0.7787, 0.565, 0.4977], ["O", 0.4824, 0.7058, 0.5195], ["Mg", 0.2746, 0.8549, 0.5685], ["O", 0.562, 0.8223, 0.5886], ["Mg", 0.128, 0.4456, 0.8538], ["Si", 0.9654, 0.6041, 0.705], ["O", 0.1242, 0.2779, 0.7266], ["Mg", 0.8556, 0.3834, 0.5973], ["O", 0.4596, 0.4736, 0.7974], ["O", 0.7512, 0.2433, 0.8728], ["O", 0.3733, 0.9891, 0.5467], ["O", 0.972, 0.7788, 0.6079], ["O", 0.3004, 0.4505, 0.9655], ["Si", 0.6017, 0.4306, 0.6716], ["Si", 0.5227, 0.5048, 0.7509], ["O", 0.2363, 0.3525, 0.6454], ["O", 0.6011, 0.9741, 0.8364], ["O", 0.0212, 0.3461, 0.6193], ["O", 0.4459, 0.1978, 0.5257], ["O", 0.6164, 0.0068, 0.5381], ["O", 0.6195, 0.6321, 0.4228], ["Si", 0.6417, 0.5333, 0.8969], ["O", 0.1816, 0.8819, 0.8707], ["Si", 0.3914, 0.6275, 0.4904], ["Mg", 0.3503, 0.3524, 0.5095], ["O", 0.1621, 0.1551, 0.6004], ["O", 0.4546, 0.2503, 0.8369], ["Si", 0.6845, 0.6661, 0.7117], ["O", 0.4124, 0.5802, 0.7321], ["Mg", 0.5679, 0.1999, 0.8914], ["O", 0.5646, 0.5745, 0.582], ["O", 0.2784, 0.3074, 0.4599], ["O", 0.5267, 0.6074, 0.9172], ["Si", 0.0431, 0.655, 0.7869], ["Si", 0.4728, 0.9568, 0.8615], ["Mg", 0.2719, 0.5409, 0.579], ["O", 0.5978, 0.012, 0.6664], ["O", 0.009, 0.9447, 0.4699], ["O", 0.3111, 0.7014, 0.9207], ["O", 0.2329, 0.9842, 0.9446], ["O", 0.4716, 0.395, 0.6496], ["O", 0.7358, 0.7843, 0.538], ["O", 0.8662, 0.5662, 0.6], ["O", 0.5572, 0.4191, 0.8773], ["O", 0.6424, 0.8039, 0.7088], ["Si", 0.8031, 0.7111, 0.5015], ["Si", 0.9945, 0.6316, 0.6103], ["O", 0.1614, 0.8086, 0.5225], ["Si", 0.8197, 0.2226, 0.8269], ["O", 0.2744, 0.8018, 0.7766], ["O", 0.1288, 0.6224, 0.9854], ["O", 0.5874, 0.9932, 0.7547], ["O", 0.9854, 0.4784, 0.4727], ["Mg", 0.8628, 0.3257, 0.9147], ["O", 0.6606, 0.3678, 0.8055], ["O", 0.7633, 0.8654, 0.7971], ["O", 0.1003, 0.5913, 0.5775], ["O", 0.3551, 0.2399, 0.7045], ["O", 0.2676, 0.101, 0.7633], ["O", 0.9681, 0.7808, 0.9566], ["O", 0.7319, 0.4833, 0.9358], ["O", 0.9709, 0.4644, 0.7208], ["O", 0.0041, 0.0029, 0.6303], ["O", 0.2882, 0.5485, 0.5162], ["O", 0.6384, 0.145, 0.4365], ["Mg", 0.3, 0.1628, 0.8228], ["O", 0.4771, 0.0061, 0.4709], ["O", 0.9463, 0.14, 0.8396], ["O", 0.6359, 0.1185, 0.9804], ["O", 0.4571, 0.0605, 0.8943], ["O", 0.2942, 0.4815, 0.8776], ["O", 0.6527, 0.5931, 0.7553], ["O", 0.6182, 0.5865, 0.6734], ["Mg", 0.4022, 0.4152, 0.921], ["Mg", 0.311, 0.6176, 0.7802], ["Si", 0.2482, 0.6216, 0.884], ["O", 0.0356, 0.6913, 0.7378], ["Si", 0.3739, 0.2871, 0.6577], ["O", 0.3582, 0.9506, 0.8272], ["O", 0.0052, 0.9852, 0.9156], ["O", 0.9161, 0.6188, 0.8098], ["O", 0.0838, 0.7741, 0.8152], ["Mg", 0.7816, 0.499, 0.8067], ["O", 0.2429, 0.351, 0.5661], ["Si", 0.063, 0.2148, 0.8564], ["O", 0.1487, 0.2828, 0.8208], ["O", 0.7911, 0.3404, 0.4592], ["Si", 0.5699, 0.936, 0.7071]]}, "structure_after_r2scan": {"lattice_angstrom": [[10.88, 0.0, 0.0], [0.0, 10.88, 0.0], [0.0, 0.0, 32.265]], "sites_fractional": [["Si", 0.0351, 0.0158, 0.4255], ["Si", 0.2282, 0.2352, 0.4222], ["Si", 0.0233, 0.5219, 0.4248], ["Si", 0.2397, 0.7147, 0.4189], ["Si", 0.5299, 0.0457, 0.4262], ["Si", 0.7383, 0.2504, 0.4231], ["Si", 0.5176, 0.5264, 0.4176], ["Si", 0.7233, 0.7355, 0.415], ["Si", 0.1199, 0.3747, 0.3809], ["Si", 0.3774, 0.1315, 0.3821], ["Si", 0.1346, 0.8736, 0.3823], ["Si", 0.3722, 0.6173, 0.374], ["Si", 0.6246, 0.3759, 0.3793], ["Si", 0.88, 0.1244, 0.3855], ["Si", 0.619, 0.8898, 0.3812], ["Si", 0.8781, 0.6256, 0.381], ["Si", 0.9962, 0.249, 0.3386], ["Si", 0.2564, 0.0007, 0.3386], ["Si", 0.0036, 0.7522, 0.3386], ["Si", 0.2442, 0.4923, 0.3356], ["Si", 0.4988, 0.2516, 0.3373], ["Si", 0.7537, 0.0044, 0.339], ["Si", 0.4997, 0.7562, 0.3374], ["Si", 0.7529, 0.5008, 0.3376], ["Si", 0.125, 0.125, 0.295], ["Si", 0.375, 0.375, 0.295], ["Si", 0.125, 0.625, 0.295], ["Si", 0.375, 0.875, 0.295], ["Si", 0.625, 0.125, 0.295], ["Si", 0.875, 0.375, 0.295], ["Si", 0.625, 0.625, 0.295], ["Si", 0.875, 0.875, 0.295], ["Si", 0.0, 0.0, 0.2529], ["Si", 0.25, 0.25, 0.2529], ["Si", 0.0, 0.5, 0.2529], ["Si", 0.25, 0.75, 0.2529], ["Si", 0.5, 0.0, 0.2529], ["Si", 0.75, 0.25, 0.2529], ["Si", 0.5, 0.5, 0.2529], ["Si", 0.75, 0.75, 0.2529], ["Si", 0.125, 0.375, 0.2107], ["Si", 0.375, 0.125, 0.2107], ["Si", 0.125, 0.875, 0.2107], ["Si", 0.375, 0.625, 0.2107], ["Si", 0.625, 0.375, 0.2107], ["Si", 0.875, 0.125, 0.2107], ["Si", 0.625, 0.875, 0.2107], ["Si", 0.875, 0.625, 0.2107], ["Si", 0.0, 0.25, 0.1686], ["Si", 0.25, 0.0, 0.1686], ["Si", 0.0, 0.75, 0.1686], ["Si", 0.25, 0.5, 0.1686], ["Si", 0.5, 0.25, 0.1686], ["Si", 0.75, 0.0, 0.1686], ["Si", 0.5, 0.75, 0.1686], ["Si", 0.75, 0.5, 0.1686], ["Si", 0.125, 0.125, 0.1264], ["Si", 0.375, 0.375, 0.1264], ["Si", 0.125, 0.625, 0.1264], ["Si", 0.375, 0.875, 0.1264], ["Si", 0.625, 0.125, 0.1264], ["Si", 0.875, 0.375, 0.1264], ["Si", 0.625, 0.625, 0.1264], ["Si", 0.875, 0.875, 0.1264], ["Si", 0.9997, 0.9964, 0.0844], ["Si", 0.2537, 0.2492, 0.0827], ["Si", 0.9965, 0.5, 0.0847], ["Si", 0.2499, 0.7555, 0.0839], ["Si", 0.4941, 0.0039, 0.083], ["Si", 0.7492, 0.2519, 0.0837], ["Si", 0.5007, 0.4969, 0.0832], ["Si", 0.7553, 0.7473, 0.0836], ["Si", 0.124, 0.3782, 0.0446], ["Si", 0.3726, 0.1252, 0.0348], ["Si", 0.1248, 0.8793, 0.0392], ["Si", 0.3727, 0.6257, 0.0437], ["Si", 0.6254, 0.3715, 0.0379], ["Si", 0.8739, 0.1218, 0.0441], ["Si", 0.6312, 0.8819, 0.0452], ["Si", 0.8746, 0.6173, 0.0382], ["Si", 0.0043, 0.2443, 0.0052], ["Si", 0.2086, 0.0357, 0.9939], ["Si", 0.0242, 0.7247, 0.0008], ["Si", 0.2289, 0.5185, 0.0024], ["Si", 0.5278, 0.2259, 0.9945], ["Si", 0.734, 0.0188, 0.0004], ["Si", 0.5261, 0.7347, 0.0088], ["Si", 0.7234, 0.5179, 0.9933], ["O", 0.8922, 0.351, 0.8087], ["O", 0.827, 0.6567, 0.6991], ["O", 0.7113, 0.3972, 0.6424], ["Si", 0.8509, 0.432, 0.4952], ["O", 0.7381, 0.1237, 0.8014], ["Mg", 0.6982, 0.5781, 0.6196], ["O", 0.5855, 0.3927, 0.7231], ["Si", 0.0305, 0.8697, 0.5121], ["O", 0.2513, 0.9447, 0.6222], ["O", 0.0353, 0.6051, 0.6593], ["Si", 0.2251, 0.1702, 0.7236], ["O", 0.4597, 0.5106, 0.4663], ["Si", 0.1483, 0.0405, 0.6366], ["O", 0.7708, 0.7857, 0.46], ["O", 0.0243, 0.3266, 0.888], ["O", 0.351, 0.7053, 0.5863], ["O", 0.298, 0.6939, 0.844], ["Mg", 0.3363, 0.1683, 0.572], ["O", 0.4988, 0.281, 0.9487], ["O", 0.1611, 0.1166, 0.8754], ["O", 0.1329, 0.5402, 0.7933], ["O", 0.0996, 0.6093, 0.8838], ["O", 0.7902, 0.9535, 0.9583], ["O", 0.479, 0.8025, 0.966], ["Si", 0.8964, 0.8873, 0.9314], ["Si", 0.4494, 0.7331, 0.9236], ["Mg", 0.0419, 0.3684, 0.7735], ["Mg", 0.4233, 0.9981, 0.6489], ["Si", 0.1542, 0.3061, 0.6065], ["Mg", 0.0678, 0.3736, 0.6819], ["O", 0.6289, 0.6344, 0.9928], ["Si", 0.6739, 0.8981, 0.5652], ["Si", 0.4931, 0.6993, 0.5714], ["Si", 0.5397, 0.3567, 0.832], ["O", 0.783, 0.9433, 0.5963], ["Si", 0.6857, 0.9866, 0.7946], ["O", 0.1317, 0.1255, 0.4364], ["Si", 0.9303, 0.9194, 0.5971], ["Mg", 0.37, 0.9506, 0.7613], ["O", 0.4185, 0.9205, 0.7051], ["O", 0.8658, 0.3693, 0.5387], ["O", 0.8487, 0.821, 0.8894], ["O", 0.493, 0.8122, 0.884], ["O", 0.9154, 0.3113, 0.9731], ["O", 0.9802, 0.9514, 0.5505], ["O", 0.1287, 0.6261, 0.4404], ["Si", 0.2375, 0.8275, 0.8278], ["O", 0.3323, 0.7294, 0.4593], ["O", 0.1759, 0.0863, 0.6836], ["O", 0.9529, 0.7359, 0.5085], ["Mg", 0.9882, 0.7337, 0.8643], ["Si", 0.1439, 0.9922, 0.9044], ["O", 0.7062, 0.5979, 0.8619], ["Mg", 0.723, 0.7865, 0.8465], ["Si", 0.4831, 0.0592, 0.5196], ["Mg", 0.1096, 0.624, 0.5127], ["O", 0.1081, 0.1461, 0.9866], ["O", 0.3973, 0.1727, 0.629], ["O", 0.7793, 0.567, 0.4993], ["O", 0.4858, 0.705, 0.5199], ["Mg", 0.2757, 0.8625, 0.5676], ["O", 0.5612, 0.8263, 0.5885], ["Mg", 0.1248, 0.445, 0.8551], ["Si", 0.9661, 0.6062, 0.7049], ["O", 0.1205, 0.2733, 0.7291], ["Mg", 0.8542, 0.3817, 0.5978], ["O", 0.4855, 0.4623, 0.8008], ["O", 0.7548, 0.2412, 0.8793], ["O", 0.3741, 0.0023, 0.5484], ["O", 0.965, 0.7796, 0.6078], ["O", 0.2936, 0.449, 0.9658], ["Si", 0.601, 0.4274, 0.674], ["Si", 0.5278, 0.5006, 0.7538], ["O", 0.232, 0.3471, 0.6494], ["O", 0.5987, 0.9487, 0.8355], ["O", 0.0189, 0.3444, 0.6216], ["O", 0.4556, 0.2072, 0.5258], ["O", 0.6167, 0.0109, 0.5387], ["O", 0.6185, 0.6333, 0.4265], ["Si", 0.6387, 0.5297, 0.8997], ["O", 0.1701, 0.8776, 0.8733], ["Si", 0.3925, 0.6297, 0.4906], ["Mg", 0.3749, 0.3618, 0.5036], ["O", 0.1633, 0.1561, 0.6019], ["O", 0.4522, 0.2419, 0.8387], ["Si", 0.6851, 0.664, 0.7135], ["O", 0.413, 0.5742, 0.7377], ["Mg", 0.5855, 0.1925, 0.9028], ["O", 0.5608, 0.5777, 0.5848], ["O", 0.2768, 0.3051, 0.4617], ["O", 0.5226, 0.602, 0.9199], ["Si", 0.0388, 0.6595, 0.7881], ["Si", 0.4766, 0.9517, 0.8647], ["Mg", 0.2693, 0.5451, 0.5786], ["O", 0.5994, 0.0063, 0.6668], ["O", 0.0074, 0.9473, 0.4702], ["O", 0.3061, 0.6958, 0.9235], ["O", 0.2313, 0.9889, 0.9453], ["O", 0.468, 0.394, 0.6539], ["O", 0.7365, 0.7862, 0.5387], ["O", 0.8641, 0.5639, 0.6027], ["O", 0.5583, 0.4114, 0.8809], ["O", 0.6367, 0.7997, 0.7117], ["Si", 0.8038, 0.7131, 0.5019], ["Si", 0.9919, 0.6334, 0.6105], ["O", 0.1622, 0.8118, 0.5224], ["Si", 0.8051, 0.2346, 0.8291], ["O", 0.2857, 0.8079, 0.7797], ["O", 0.126, 0.6221, 0.9874], ["O", 0.5844, 0.9914, 0.7557], ["O", 0.9843, 0.479, 0.4733], ["Mg", 0.8687, 0.3259, 0.918], ["O", 0.6775, 0.3442, 0.8146], ["O", 0.7718, 0.8689, 0.7952], ["O", 0.0968, 0.5933, 0.5775], ["O", 0.3533, 0.2355, 0.7069], ["O", 0.2648, 0.0983, 0.7651], ["O", 0.9648, 0.7801, 0.9578], ["O", 0.7299, 0.4847, 0.9392], ["O", 0.9723, 0.4667, 0.7214], ["O", 0.0044, 0.0025, 0.6306], ["O", 0.2897, 0.5516, 0.5167], ["O", 0.6367, 0.1478, 0.4388], ["Mg", 0.2944, 0.1617, 0.8241], ["O", 0.475, 0.0097, 0.4719], ["O", 0.9363, 0.1463, 0.84], ["O", 0.6356, 0.1214, 0.9821], ["O", 0.4801, 0.0539, 0.8984], ["O", 0.2934, 0.4794, 0.8782], ["O", 0.6572, 0.5899, 0.7576], ["O", 0.6162, 0.5829, 0.6763], ["Mg", 0.398, 0.41, 0.9223], ["Mg", 0.3053, 0.6255, 0.7814], ["Si", 0.2471, 0.6188, 0.8854], ["O", 0.032, 0.6936, 0.7389], ["Si", 0.3708, 0.2843, 0.6602], ["O", 0.3527, 0.9547, 0.8336], ["O", 0.0013, 0.988, 0.919], ["O", 0.9129, 0.6304, 0.8129], ["O", 0.0889, 0.7789, 0.8143], ["Mg", 0.7838, 0.5015, 0.8104], ["O", 0.2447, 0.3551, 0.5702], ["Si", 0.0558, 0.2155, 0.8564], ["O", 0.1457, 0.2833, 0.8218], ["O", 0.787, 0.3412, 0.4606], ["Si", 0.5682, 0.9335, 0.7078]]}, "definitions": "The barrier for holes is the channel's valence edge less the insulator's, and that for electrons is the insulator's conduction edge less the channel's. By our own rule, the glass's valence edge passes over one filled level for every 20 anions, which in oxides usually puts it 0.2 to 0.7 eV under the highest, and with nitrogen can put it further. Its conduction edge passes over up to as many empty levels that are spread over fewer than ten atoms.", "run_times": ["r²SCAN and HSE06 on the channel's crystal in our DFT code (8 atoms): 26 s on 16 vCPUs (Intel Xeon).", "melt, quench and vibrations of the glass with PET-MAD, 6 runs (117 atoms): 1,470 to 2,475 s each on 4 vCPUs (AMD EPYC, Intel Xeon).", "r²SCAN relaxation of the glass in our DFT code, 6 runs (117 atoms): 83 to 596 s each on 16 vCPUs (AMD EPYC, Intel Xeon).", "levels of the glass in our DFT code, once with HSE06 and twice with dielectric-dependent PBE0, 6 runs (117 atoms): 192 to 571 s each on 16 vCPUs (AMD EPYC, Intel Xeon).", "melt and quench of the insulator on the channel with PET-MAD, 10 runs (234 atoms): 640 to 1,475 s each on 16 vCPUs (AMD EPYC, Intel Xeon).", "r²SCAN relaxation of the stack in our DFT code, 10 runs (234 atoms): 103 to 280 s each on 16 vCPUs (AMD EPYC, Intel Xeon)."]}